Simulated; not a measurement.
{"formula": "NiAl", "space_group": "C2/m", "property": "relaxed structure and formation energy", "method": {"name": "r²SCAN", "program": "dft", "known_error": "On alloys and other crystals with few anions or none in our tests, it missed measured formation enthalpies by 0.05 eV per atom and volumes by 1.5% on average. Its competing phases and elements may have used any of our builds. Put on one zero, their energies agreed within 0.13 meV per atom in nine of ten, but about one magnetic run in fifty ended in another state."}, "notes": ["A learned potential took the relaxation's first steps, and DFT finished it. No distortion of lower symmetry was looked for, except any that an order of spins or orbitals brings, so the crystal may be unstable against one.", "The hull is built from a list of measured and predicted phases of these elements, in the same method. Most of those were relaxed by a learned potential and then loosely by DFT, which in a few left the potential's cell as it was.", "In our tests the cohesive energies of 22 transition metals missed by 0.4 eV per atom on average, and a compound carries its elements' errors in proportion.", "The states at the Fermi level are averaged over about 0.1 eV.", "The formation energy is relative to ferromagnetic fcc Ni and fcc Al."], "structure": {"cell": {"a": 8.707, "b": 2.832, "c": 4.058, "beta": 107.32}, "sites": [["Ni", "4i", 0.1224, 0, 0.3235], ["Al", "4i", 0.3837, 0, 0.1812]], "relaxed_in": "r²SCAN", "before_relaxation": {"source": "a calculated one from the Alexandria database", "space_group": "C2/m", "cell": {"a": 8.778, "b": 2.867, "c": 4.091, "beta": 106.96}, "sites": [["Ni", "4i", 0.1227, 0, 0.3231], ["Al", "4i", 0.3838, 0, 0.1821]]}}, "values": {"formation_energy_eV_per_atom": -0.59, "energy_above_hull_meV_per_atom": 86, "cohesive_energy_eV_per_atom": 4.71, "band_gap_eV": 0.0, "states_at_fermi_level_per_eV_per_atom": 0.36, "unenhanced_sommerfeld_coefficient_mJ_per_K2_per_mol_of_atoms": 0.85, "density_g_per_cm3": 5.96, "volume_Å3_per_atom": 11.94, "magnetic_order": "none", "dimensions_of_bonding": 3, "is_polar": false, "nearest_neighbours_Å": {"Ni–Al": 2.44}, "neighbours": {"Ni": "7 Al at 2.44 to 2.51 Å and 6 Ni at 2.66 to 2.90 Å", "Al": "7 Ni at 2.44 to 2.51 Å and 6 Al at 2.75 to 2.84 Å"}, "lowest_mixture_of_other_formulas": [{"formula": "Ni3Al4", "space_group": "Ia-3d", "share_of_atoms": 0.636, "formation_energy_eV_per_atom": -0.654, "structure_is_from": "the Materials Project"}, {"formula": "Ni5Al3", "space_group": "Cmmm", "share_of_atoms": 0.364, "formation_energy_eV_per_atom": -0.559, "structure_is_from": "the Materials Project"}], "energy_above_that_mixture_meV_per_atom": 30}, "measured": ["Measured on NiAl (CsCl structure, Pm-3m): band gap 0 eV (metallic, no gap).", "Measured on NiAl (Pm-3m): density 5.86 g/cm³.", "Measured on NiAl (B2, Pm-3m): density 5.9 g/cm³ (approximate).", "Measured on NiAl (Pm-3m): density 5.9 g/cm³ (298 K).", "Measured on NiAl (B2, Pm-3m): formation enthalpy -120 kJ/mol.", "Measured on NiAl (Pm-3m): formation enthalpy -117.6 kJ/mol (298 K).", "Measured on NiAl (Pm-3m): formation enthalpy -120 kJ/mol (thermochemical measurement).", "Measured on AlNi (Pm-3m): volume 11.96 Å³/atom (diffraction)."], "notes_on_the_results": {"notes": ["The crystal lies 86 meV per atom above another structure of this formula, a measured one (COD 9008802) in space group Pm-3m. That structure has a formation energy of −0.676 eV per atom and 11.7 Å³ per atom, and is listed with 2 atoms in its primitive cell. On its own mesh of k-points, that structure's gap is zero in r²SCAN.", "No lower state came from starting with parallel spins."]}, "run_times": {"relaxation_and_ground_state": ["The learned potential PET-OMat, first guess at the structure, which DFT may not use (4 atoms): 11 s on 4 vCPUs (AMD EPYC).", "r²SCAN single point, 4 runs (4 atoms): from 6 s (720 k-points, light settings) to 12 s (720 k-points, spin-polarised, light settings) on 4 vCPUs (Intel Xeon), summing to 35 s.", "r²SCAN relaxation, 2 runs (4 atoms): 8 s (972 k-points, 6 steps) and 33 s (4,800 k-points, 5 steps) on 16 vCPUs (Intel Xeon).", "r²SCAN single point with band energies (4 atoms, 960 k-points, bands at 1,257 k-points): 9 s on 16 vCPUs (Intel Xeon).", "Together these used 16 vCPU-minutes."]}}